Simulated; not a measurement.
{"formula": "Bi14MoO24", "space_group": "P1", "property": "electronic permittivity and Born charges", "method": {"name": "HSE06 perturbation theory, with the ions held, on the structure from r²SCAN", "program": "dft", "known_error": "In our tests of HSE06 on 19 crystals without moments, the electronic permittivity was typically 2% from the measured one, and at worst 35% too low."}, "notes": ["The indices and the reflectance, at normal incidence, hold well below the gap and above the vibrations, and the polarisability is by Clausius and Mossotti's relation. A single permittivity is a mean over directions, and the single index and the reflectance follow from the mean electronic permittivity. The principal indices are listed lowest first, and the birefringence is their spread.", "Tensors have x along a and y in the plane of a and b, and a Born tensor is that of the atom at its site's listed position, with a row for each direction of the field. An element's sites are numbered in the structure's order.", "The structure's stability wasn't tested in HSE06.", "The values leave out spin–orbit coupling.", "The remaining notes are on the crystal's structure and ground state.", "With spin–orbit coupling a gap in r²SCAN is usually too narrow, so it needn't be nearer the real one than the gap without."], "caution": "The crystal's structure or ground state is in some doubt; see the notes after the results.", "structure": {"cell": {"a": 8.767, "b": 8.793, "c": 10.585, "alpha": 65.77, "beta": 65.8, "gamma": 89.85}, "sites": [["Bi", "1a", 0, 0, 0], ["Bi", "1a", 0.0249, 0.4947, 0.6617], ["Bi", "1a", 0.1157, 0.9342, 0.3539], ["Bi", "1a", 0.1979, 0.4081, 0.9973], ["Bi", "1a", 0.25, 0.8349, 0.6611], ["Bi", "1a", 0.3368, 0.339, 0.3229], ["Bi", "1a", 0.4061, 0.8055, 0.0034], ["Bi", "1a", 0.5345, 0.7504, 0.318], ["Bi", "1a", 0.5992, 0.2128, -0.0007], ["Bi", "1a", 0.6788, 0.7156, 0.6681], ["Bi", "1a", 0.745, 0.1459, 0.3212], ["Bi", "1a", 0.8145, 0.6225, 0.9784], ["Bi", "1a", 0.9042, 0.0591, 0.6675], ["Bi", "1a", 0.942, 0.5545, 0.3175], ["Mo", "1a", 0.4839, 0.3031, 0.6315], ["O", "1a", 0.0099, 0.8743, 0.8229], ["O", "1a", 0.0727, 0.5807, 0.816], ["O", "1a", 0.0896, 0.399, 0.4183], ["O", "1a", 0.1386, 0.7688, 0.1698], ["O", "1a", 0.1646, 0.0316, 0.5088], ["O", "1a", 0.226, 0.7328, 0.5081], ["O", "1a", 0.2713, 0.209, 0.6973], ["O", "1a", 0.2882, 0.2733, 0.1709], ["O", "1a", 0.3545, 0.6484, 0.9067], ["O", "1a", 0.4717, 0.9462, 0.1619], ["O", "1a", 0.4674, 0.6065, 0.1565], ["O", "1a", 0.4873, 0.4663, 0.6887], ["O", "1a", 0.581, 0.3951, 0.4268], ["O", "1a", 0.5886, 0.9032, 0.4164], ["O", "1a", 0.5984, 0.1497, 0.7002], ["O", "1a", 0.645, 0.2733, 0.1527], ["O", "1a", 0.711, 0.8171, 0.8247], ["O", "1a", 0.769, 0.516, 0.8177], ["O", "1a", 0.7994, 0.7841, 0.1472], ["O", "1a", 0.8468, 0.1549, 0.9057], ["O", "1a", 0.8663, 0.9766, 0.5079], ["O", "1a", 0.9229, 0.6742, 0.5084], ["O", "1a", 0.9603, 0.0917, 0.1755], ["O", "1a", 0.9832, 0.4619, 0.1449]], "relaxed_in": "r²SCAN", "starting_structure": "a calculated one from the Materials Project"}, "values": {"electronic_permittivity": 4.91, "refractive_index": 2.22, "principal_refractive_indices": [2.208, 2.212, 2.229], "birefringence": 0.021, "reflectance_below_the_gap": 0.143, "electronic_polarisability_Å3_per_formula_unit": 89.9, "electronic_permittivity_tensor": [[4.89, 0, 0.01], [0, 4.88, 0.02], [0.01, 0.02, 4.96]], "born_charges_e": [{"site": "Bi1", "mean": 4.14, "tensor": [[3.49, 0.2, 0.78], [0.15, 4.54, 0.15], [1.05, 0.65, 4.4]]}, {"site": "Bi2", "mean": 3.82, "tensor": [[3.18, 0.23, 0.05], [0.54, 3.77, 0], [-0.02, 0.08, 4.51]]}, {"site": "Bi3", "mean": 4.26, "tensor": [[4.27, -0.29, 0.16], [0.3, 4.26, -0.05], [0.16, -0.07, 4.25]]}, {"site": "Bi4", "mean": 3.95, "tensor": [[4.5, -0.21, 0.23], [-0.32, 3.21, -0.88], [0.53, -1.12, 4.14]]}, {"site": "Bi5", "mean": 3.8, "tensor": [[3.64, -0.61, 0], [-0.63, 3.19, 0.04], [-0.12, -0.04, 4.58]]}, {"site": "Bi6", "mean": 4.05, "tensor": [[3.88, 0.33, -0.95], [0.21, 4.5, -0.22], [-0.79, -0.51, 3.78]]}, {"site": "Bi7", "mean": 4.02, "tensor": [[4.5, 0.06, -0.35], [0.11, 3.59, 1.09], [-0.79, 1.11, 3.97]]}, {"site": "Bi8", "mean": 4.02, "tensor": [[4.39, -0.22, -0.27], [-0.31, 3.76, 1.05], [-0.54, 0.9, 3.92]]}, {"site": "Bi9", "mean": 3.91, "tensor": [[3.3, 0.12, -1.11], [0.05, 4.57, -0.39], [-1.15, -0.63, 3.86]]}, {"site": "Bi10", "mean": 4.25, "tensor": [[4.34, -0.08, -0.19], [0.4, 3.81, -0.06], [-0.09, 0.05, 4.59]]}, {"site": "Bi11", "mean": 3.93, "tensor": [[4.46, -0.24, 0.31], [-0.3, 3.72, -0.99], [0.64, -0.86, 3.62]]}, {"site": "Bi12", "mean": 4.44, "tensor": [[4.43, -0.33, 0.21], [0.29, 4.39, 0.11], [0.11, 0.1, 4.5]]}, {"site": "Bi13", "mean": 4.23, "tensor": [[3.9, 0.14, -0.06], [0.13, 4.15, 0.21], [0.08, 0.02, 4.63]]}, {"site": "Bi14", "mean": 3.9, "tensor": [[3.65, 0.25, 1.07], [0.24, 4.32, 0.29], [0.95, 0.59, 3.73]]}, {"site": "Mo", "mean": 4.58, "tensor": [[4.57, 0.23, 0.12], [-0.34, 4.5, 0.05], [0.02, 0.08, 4.68]]}, {"site": "O1", "mean": -2.73, "tensor": [[-2.34, 0.27, 0.23], [0.04, -2.73, -0.17], [0.19, -0.25, -3.11]]}, {"site": "O2", "mean": -2.62, "tensor": [[-2.55, -0.02, -0.23], [-0.27, -2.28, -0.31], [-0.21, -0.11, -3.04]]}, {"site": "O3", "mean": -2.6, "tensor": [[-3.09, 1.06, -0.01], [1.32, -2.49, -0.05], [-0.05, -0.02, -2.21]]}, {"site": "O4", "mean": -2.59, "tensor": [[-2.81, 0.02, 0.84], [-0.05, -2.27, 0.3], [0.99, 0.08, -2.7]]}, {"site": "O5", "mean": -2.65, "tensor": [[-2.4, 0.3, -0.29], [0.11, -2.66, 0.1], [-0.22, 0.23, -2.89]]}, {"site": "O6", "mean": -2.59, "tensor": [[-2.6, -0.02, 0.18], [-0.32, -2.27, 0.22], [0.23, 0.13, -2.89]]}, {"site": "O7", "mean": -2.03, "tensor": [[-3.23, -0.83, 1.11], [-0.56, -1.24, 0.33], [0.93, 0.32, -1.61]]}, {"site": "O8", "mean": -2.64, "tensor": [[-2.8, -0.05, -0.83], [-0.07, -2.28, -0.2], [-1.03, -0.03, -2.83]]}, {"site": "O9", "mean": -2.67, "tensor": [[-2.58, -1.34, 0.13], [-1.0, -3.13, -0.12], [0.17, -0.04, -2.31]]}, {"site": "O10", "mean": -2.63, "tensor": [[-2.23, -0.11, -0.35], [-0.1, -2.98, 0.8], [-0.18, 0.98, -2.69]]}, {"site": "O11", "mean": -2.59, "tensor": [[-2.28, -0.03, -0.26], [-0.08, -2.84, 0.77], [-0.04, 0.97, -2.66]]}, {"site": "O12", "mean": -2.18, "tensor": [[-1.27, -0.96, -0.06], [-0.71, -3.8, -0.83], [-0.07, -0.86, -1.48]]}, {"site": "O13", "mean": -2.19, "tensor": [[-1.45, -0.11, -0.21], [0.07, -1.45, -0.13], [-0.01, -0.11, -3.68]]}, {"site": "O14", "mean": -2.59, "tensor": [[-2.48, -1.34, 0.04], [-1.06, -3.09, 0], [0.04, 0.01, -2.2]]}, {"site": "O15", "mean": -2.13, "tensor": [[-2.81, 1.31, -0.66], [1.68, -2.07, 0.67], [-0.73, 0.6, -1.5]]}, {"site": "O16", "mean": -2.57, "tensor": [[-2.77, 0.01, -0.77], [0, -2.25, -0.26], [-1.02, -0.12, -2.69]]}, {"site": "O17", "mean": -2.76, "tensor": [[-2.78, 0.04, 0], [-0.43, -2.43, 0.18], [0.21, 0.23, -3.05]]}, {"site": "O18", "mean": -2.64, "tensor": [[-2.36, 0.43, -0.22], [-0.07, -2.59, 0.2], [-0.07, 0.29, -2.96]]}, {"site": "O19", "mean": -2.7, "tensor": [[-2.87, -0.07, 0.86], [-0.12, -2.43, 0.12], [0.99, -0.07, -2.81]]}, {"site": "O20", "mean": -2.67, "tensor": [[-3.14, 1.01, -0.05], [1.35, -2.59, 0.02], [0.02, -0.07, -2.29]]}, {"site": "O21", "mean": -2.67, "tensor": [[-2.62, -0.03, -0.05], [-0.41, -2.4, -0.28], [-0.26, -0.23, -2.99]]}, {"site": "O22", "mean": -2.6, "tensor": [[-2.29, 0.46, 0.25], [-0.06, -2.55, -0.06], [0.18, -0.22, -2.96]]}, {"site": "O23", "mean": -2.62, "tensor": [[-2.36, 0.21, 0.17], [0.07, -2.69, -0.86], [-0.09, -1.05, -2.83]]}, {"site": "O24", "mean": -2.65, "tensor": [[-2.39, 0.19, 0.16], [0.12, -2.78, -0.85], [-0.02, -1.02, -2.77]]}]}, "ground_state": {"method": "r²SCAN", "program": "dft", "energy_above_hull_meV_per_atom": 0, "magnetic_order": "none"}, "notes_on_the_results": {"notes": ["The remaining notes are on the crystal's structure and ground state.", "The ground state's band edges weren't searched for again with spin–orbit coupling, so its gap with that may be too wide.", "Without spin–orbit coupling, a wide gap in r²SCAN of an oxide of Bi is typically within about 10% of the measured edge of absorption."]}, "run_times": {"this_property": ["HSE06 single point (39 atoms, 8 k-points): 82 s on 16 vCPUs (Intel Xeon).", "HSE06 DFPT permittivity and Born charges with their ground state (39 atoms, 8 k-points, further k-points of its own for the field's response): 6.2 min on 32 vCPUs (Intel Xeon).", "Together these used 3.7 vCPU-hours."]}}